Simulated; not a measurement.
{"formula": "Ti2VC2", "space_group": "Cmcm", "property": "magnetic moments under pressure", "method": {"name": "r²SCAN, from cells of slightly less and more volume with the shape and atoms relaxed, at 0 K", "program": "dft", "known_error": "In our tests of r²SCAN on three strongly magnetic metals, the net moment's fall with pressure was within 12% of the measured one in two of them, but three times too small in YFe₂, and in 29 crystals whose d ln m/d ln V was 1 or more, another meta-GGA found no magnetic order in half, and typically differed by a factor of two in the rest."}, "caution": "The crystal's structure or ground state is in some doubt; see the notes after the results.", "values": {"log_moment_slope_with_log_volume": 2.05, "hydrostatic_bulk_modulus_GPa": 237}, "structure": {"cell": {"a": 3.014, "b": 9.832, "c": 7.249}, "sites": [["Ti", "8f", 0, 0.3587, 0.0676], ["V", "4c", 0, 0.0855, 0.25], ["C", "4a", 0, 0, 0], ["C", "4c", 0, 0.7268, 0.25]], "relaxed_in": "r²SCAN", "starting_structure": "a calculated one from the Alexandria database"}, "ground_state": {"method": "r²SCAN", "program": "dft", "energy_above_hull_meV_per_atom": 115, "magnetic_order": "antiferromagnetic", "kind_of_order_is_decided_in_this_method": false}, "notes_on_the_results": {"notes": ["With 2% less and more volume (steps of 0.02 in ln V), and the shape and atoms relaxed, in the same magnetic order, the pressure changes by +4.94 and −4.54 GPa, which is a bulk modulus of 237 GPa. Each 1% of volume changes a by 0.36%, b by 0.34% and c by 0.30%.", "The integral of the spin density's size, which is 0.14 μB per atom, changes by −3.83% when squeezed and by +4.36% when stretched, so d ln m/d ln V is 2.05.", "The remaining notes are on the crystal's structure and ground state.", "The magnetic order is undecided, since the lowest states are too close to rank with confidence. Only some starts reach its moments, and DFT often gives such a metal moments that the real one lacks, so this one's may not be real."]}, "run_times": {"this_property": ["r²SCAN relaxation in a fixed cell, 6 runs (20 atoms, 440 k-points, spin-polarised): from 20 s (3 steps) to 57 s (4 steps) on 16 vCPUs, summing to 3.8 min."]}}